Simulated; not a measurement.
{"title": "On SnF₄(001), one Sn atom takes 4 CH₃COO in exchange for the surface's halide", "sort": "ligand exchange", "process": "A model of a step in thermal atomic layer etching. Materials and reagents are varied systematically, so this pair needn't be a known or workable etch.", "surface": "SnF₄(001). The reacting atom is one of the top Sn atoms, chosen for its low coordination. It starts with 6 F as neighbours, of which 2 F are terminal.", "notation": "Each energy is that of its equation's right side less the left, so it's negative where energy is released. What isn't in square brackets is a gas.", "series": [{"series": "On fluorides and fluorinated surfaces, a metal atom takes 4 CH₃COO in exchange for the surface's halide", "what_changes": "the surface", "here": "SnF₄(001)"}, {"series": "On SnF₄(001), one Sn atom takes 4 of an anionic ligand in exchange for the surface's halide", "what_changes": "the ligand", "here": "CH₃COO"}, {"series": "On SnF₄(001), one Sn atom takes one CH₃COO after another", "what_changes": "their number", "here": 4}, {"series": "On fluorides and fluorinated surfaces, a metal atom takes as many CH₃COO as its valence", "what_changes": "the surface", "here": "SnF₄(001)"}], "method": {"slab": "The slab was cut from the crystal, at r²SCAN+rVV10's lattice, as a stoichiometric and nonpolar one whose ending the learned potential PET-MAD chose. Both its sides were relaxed in r²SCAN+rVV10 before its lowest atoms were held. For this record DFT relaxed all but the 40 held atoms of the slab's 150 (Sn₃₀F₁₂₀), in a periodic cell of 12.84 by 12.84 Å at 90° (1.65 nm²) that is 30 Å high.", "dft": "Plane-wave PAW DFT in our DFT code, with a cutoff of 570 eV (around which the plane waves fade out), the Γ point alone, Gaussian smearing of 0.02 eV and a dipole correction. Each gas is one molecule in a box, at the same cutoff. Structures were converged on r²SCAN+rVV10's own forces, to 0.03 eV/Å unless a doubt says otherwise, by our optimiser, in which a learned potential only chooses the next point. Each energy is then a single point with a search for lower electronic states, magnetic ones included. The values in HSE06-D3(BJ), rev-vdW-DF2, RPBE and ωB97M-V are such single points on r²SCAN+rVV10's structures, and not those methods' own minima or saddles. RPBE has no dispersion term, so can put a state that dispersion binds, as it does a large adsorbed molecule, far too high.", "search": "Each changed surface was searched with the potential PET-MAD-S 1.6, learned from r²SCAN without spin, with D3(BJ) added, in 480 to 528 relaxations from random starts, short hot dynamics, ligands placed anew and hops of anions. Only forms in which every ligand is whole and bonded to the reacting atom, and no other metal atom has moved by over 1.6 Å, were counted. Those counts include a deeper search, from new starts and with more moves of anions, for the surface with 3 CH₃COO on its Sn atom and 3 F fewer, the surface with 4 CH₃COO on its Sn atom and 4 F fewer and the surface without its Sn atom and 4 F. The vacancy was also searched without the limit on moves, which gained 0.1 eV at most. Molecules' shapes and spins were searched with the learned potential OrbMol-v2. DFT relaxed the lowest one or few of each, and its own lowest is given. A lower form may exist.", "crystal": "The bulk crystal is SnF₄ in the space group I4/mmm, relaxed in r²SCAN+rVV10, with a 6×6×7 mesh of k-points."}, "known_errors": ["This sort missed our check against the temperatures at which chlorosilanes and TiCl₄ begin to etch fluoride powders, which tests only an order. Over 17 cases, the energy of an atom's whole removal from one flat face in r²SCAN+rVV10 put 28 of 38 like pairs (74%) in the measured order, where the mark was 75% and chance gives 50%. Those cases rest on seven slabs, and no other ligand or sort of surface was tested.", "A search with twice the effort and another seed led DFT to a form of one of the changed surfaces over 0.1 eV lower in 11 of 46 repeated cases (by up to 1.33 eV). Those repeats were made without any deeper search. On halides, slabs with 1.5 to 2.1 times the atoms changed 12 cases' energies by 0.076 eV on average (2.1% of their mean size), and by at most 0.22. VASP, on the same structures and where it found the same total moments, changed 26 cases' energies by 0.035 eV on average (1.3% of their mean size), and by at most 0.18. A finer k-mesh changed 24 cases' energies by 0.007 eV on average (0.2% of their mean size), and by at most 0.08.", "With two or more ligands on the atom, one search alone can miss a far lower form. ", "Molecules and crystals passed our check of the changes between like cases, against measured or tabulated enthalpies, which include the vibrations that these energies lack. r²SCAN+rVV10's mean errors, with their shares of the enthalpies' mean size, were 0.17 eV (5%) for 19 sublimations of halides, 0.10 eV (9%) for 13 gaseous dimers and adducts, 0.31 eV (33%) for 9 gas reactions that each exchange two to four F for Cl (half of it from InF₃ alone) and 0.33 eV (35%) for 4 reactions that form gaseous acetylacetonates. In the first two groups its values mostly lie above the enthalpies. On r²SCAN+rVV10's structures the four shares were 4, 8, 50 and 52% in HSE06-D3(BJ); 11, 10, 39 and 46% in rev-vdW-DF2; 43, 42, 41 and 53% in RPBE; 4, 5, 35 and 24% in ωB97M-V.", "Energies are electronic ones, extrapolated to no smearing, with no zero-point, thermal or entropy terms and no spin–orbit coupling. They hold for this slab and coverage, and the slab's size wasn't varied for this case.", "These are differences between minima. No barrier was calculated, nor any decomposition of the ligands, and each gas is the one written molecule, though some would condense or form larger ones."], "values": [{"quantity": "energy to take up the last ligand from its acid", "definition": "[the surface with 3 CH₃COO on its Sn atom and 3 F fewer] + CH₃COOH → [the surface with 4 CH₃COO on its Sn atom and 4 F fewer] + HF", "eV": {"r²SCAN+rVV10": -0.1, "HSE06-D3(BJ)": -0.2, "rev-vdW-DF2": -0.12, "RPBE": 0.21, "ωB97M-V": -0.18}, "agreement": "The 4 methods with dispersion agree on the sign, and span 0.10 eV. RPBE, without dispersion, has the opposite sign to r²SCAN+rVV10."}, {"quantity": "energy for the atom to leave with its ligands", "definition": "[the surface with 4 CH₃COO on its Sn atom and 4 F fewer] → [the surface without its Sn atom and 4 F] + Sn(CH₃COO)₄", "eV": {"r²SCAN+rVV10": 4.16, "HSE06-D3(BJ)": 3.89, "rev-vdW-DF2": 3.18, "RPBE": 0.78, "ωB97M-V": 4.18}, "agreement": "The 4 methods with dispersion agree on the sign, and span 1.00 eV, or 24% of r²SCAN+rVV10's value. RPBE, without dispersion, has the same sign as r²SCAN+rVV10."}, {"quantity": "energy for the atom to leave as its plain halide", "definition": "[the starting surface] → [the surface without its Sn atom and 4 F] + SnF₄", "eV": {"r²SCAN+rVV10": 4.56, "HSE06-D3(BJ)": 4.04, "rev-vdW-DF2": 3.28, "RPBE": 1.47, "ωB97M-V": 4.3}, "agreement": "The 4 methods with dispersion agree on the sign, and span 1.28 eV, or 28% of r²SCAN+rVV10's value. RPBE, without dispersion, has the same sign as r²SCAN+rVV10."}, {"quantity": "energy of the whole removal from this site", "definition": "[the starting surface] + 4 CH₃COOH → [the surface without its Sn atom and 4 F] + Sn(CH₃COO)₄ + 4 HF", "eV": {"r²SCAN+rVV10": 3.85, "HSE06-D3(BJ)": 3.56, "rev-vdW-DF2": 2.75, "RPBE": 1.76, "ωB97M-V": 3.7}, "agreement": "The 4 methods with dispersion agree on the sign, and span 1.10 eV, or 29% of r²SCAN+rVV10's value. RPBE, without dispersion, has the same sign as r²SCAN+rVV10."}, {"quantity": "energy of the whole removal from the bulk crystal", "definition": "[one Sn atom's share of the bulk crystal] + 4 CH₃COOH → Sn(CH₃COO)₄ + 4 HF", "eV": {"r²SCAN+rVV10": 1.42, "HSE06-D3(BJ)": 1.26, "rev-vdW-DF2": 0.94, "RPBE": 0.59, "ωB97M-V": 1.37}, "agreement": "The 4 methods with dispersion agree on the sign, and span 0.48 eV, or 34% of r²SCAN+rVV10's value. RPBE, without dispersion, has the same sign as r²SCAN+rVV10."}], "notes": ["With 3 CH₃COO, the Sn atom has moved 2.3 Å from its site, and is already partly removed.", "With 4 CH₃COO, the Sn atom has moved 3.0 Å from its site, and is already partly removed."], "states": {"about": "All of these are r²SCAN+rVV10's, unless a key names another method. An atom's number is its place in the cell, and a bonded neighbour is any atom within about 1.3 times the sum of the covalent radii. A slab's gap and edges are those of the whole thin slab at its k-points, surface states and underside included, so they aren't the material's own. Where a molecule has no bound empty level, its LUMO is a state of its box. The dipole is the whole cell's, and is positive where its positive end is on top. Numbers differ from state to state. Positions are those of the reacting atom, its ligands and their bonded neighbours, or of the atoms around a vacancy, with the vacuum along +z.", "each": [{"state": "the starting surface", "formula": "Sn₃₀F₁₂₀", "bonded_neighbours_Å": {"Sn13": "F79 1.87, F80 1.89, F78 2.03, F83 2.03, F117 2.03, F92 2.03"}, "bonds_that_tie_it_to_the_surface_Å": {"Sn13": [2.03, 2.03, 2.03, 2.03]}, "bader_charges_e": {"Sn13": 2.87}, "gap_eV": {"r²SCAN+rVV10": 4.47, "HSE06-D3(BJ)": 5.94}, "band_edges_from_the_vacuum_eV": {"r²SCAN+rVV10": {"highest_filled": -11.32, "lowest_empty": -6.85}, "HSE06-D3(BJ)": {"highest_filled": -12.55, "lowest_empty": -6.61}}, "dipole_e_Å": 0.0, "positions_Å": "Sn13 6.42 0.00 15.54; F78 7.06 1.93 15.56; F79 6.42 0.00 17.41; F80 6.42 0.00 13.65; F83 8.35 -0.64 15.56; F92 5.78 -1.93 15.56; F117 4.49 0.64 15.56"}, {"state": "the surface with 3 CH₃COO on its Sn atom and 3 F fewer", "formula": "Sn₃₀C₆H₉O₆F₁₁₇", "other_starts_relaxed_by_dft_lie_higher_by_eV": [0.1, 0.16, 0.34, 0.34], "bonded_neighbours_Å": {"Sn13": "F82 1.92, F78 2.14, F91 2.18, O162 2.02, O155 2.13, O148 2.16, O158 2.17, C156 2.52"}, "bonds_that_tie_it_to_the_surface_Å": {"Sn13": [2.14, 2.18]}, "ligands'_bonds_to_metal_atoms_Å": ["CH₃COO: O148–Sn13 2.16, O151–Sn16 2.00", "CH₃COO: O155–Sn13 2.13, C156–Sn13 2.52, O158–Sn13 2.17", "CH₃COO: O162–Sn13 2.02, O165–Sn4 2.04"], "rise_from_its_starting_place_Å": 1.87, "bader_charges_e": {"Sn13": 2.71, "O148": -1.25, "O151": -1.23, "O155": -1.21, "O158": -1.2, "O162": -1.25, "O165": -1.23, "sum over the ligands": -1.69}, "gap_eV": {"r²SCAN+rVV10": 3.02, "HSE06-D3(BJ)": 4.19}, "dipole_e_Å": 1.6}, {"state": "the surface with 4 CH₃COO on its Sn atom and 4 F fewer", "formula": "Sn₃₀C₈H₁₂O₈F₁₁₆", "other_starts_relaxed_by_dft_lie_higher_by_eV": [0.02, 0.02, 0.14, 0.19], "bonded_neighbours_Å": {"Sn13": "O150 2.01, O171 2.13, O164 2.13, O154 2.13, O161 2.14, O157 2.16, F76 2.16, C162 2.51, C155 2.52"}, "bonds_that_tie_it_to_the_surface_Å": {"Sn13": [2.16]}, "ligands'_bonds_to_metal_atoms_Å": ["CH₃COO: O147–Sn16 2.03, O150–Sn13 2.01", "CH₃COO: O154–Sn13 2.13, C155–Sn13 2.52, O157–Sn13 2.16", "CH₃COO: O161–Sn13 2.14, C162–Sn13 2.51, O164–Sn13 2.13", "CH₃COO: O168–Sn10 2.02, O171–Sn13 2.13"], "rise_from_its_starting_place_Å": 2.68, "bader_charges_e": {"Sn13": 2.63, "O147": -1.23, "O150": -1.25, "O154": -1.2, "O157": -1.22, "O161": -1.21, "O164": -1.2, "O168": -1.26, "O171": -1.26, "sum over the ligands": -2.27}, "gap_eV": {"r²SCAN+rVV10": 3.26, "HSE06-D3(BJ)": 4.44}, "band_edges_from_the_vacuum_eV": {"r²SCAN+rVV10": {"highest_filled": -7.98, "lowest_empty": -4.72}, "HSE06-D3(BJ)": {"highest_filled": -8.89, "lowest_empty": -4.45}}, "dipole_e_Å": 1.93, "positions_Å": "Sn10 7.74 3.91 15.55; Sn13 6.85 1.38 18.22; Sn16 5.09 -3.84 15.64; F76 7.10 2.16 16.22; O147 5.76 -1.97 16.07; C148 5.57 -1.22 17.07; C149 4.40 -1.33 17.99; O150 6.49 -0.37 17.31; H151 3.70 -2.11 17.70; H152 3.89 -0.37 18.01; H153 4.78 -1.54 18.99; O154 5.04 2.47 17.90; C155 4.63 2.19 19.08; C156 3.42 2.83 19.64; O157 5.33 1.37 19.75; H158 3.43 2.77 20.73; H159 3.35 3.86 19.29; H160 2.55 2.30 19.25; O161 8.08 0.46 19.70; C162 9.13 0.70 19.02; C163 10.48 0.41 19.56; O164 8.96 1.25 17.88; H165 10.55 -0.65 19.78; H166 10.59 0.96 20.50; H167 11.25 0.71 18.85; O168 7.92 4.62 17.43; C169 7.71 4.36 18.66; C170 7.83 5.52 19.59; O171 7.39 3.23 19.12; H172 8.72 6.10 19.33; H173 6.98 6.17 19.41; H174 7.84 5.19 20.62"}, {"state": "CH₃COOH", "formula": "C₂H₄O₂", "bonded_neighbours_Å": {"H1": "O2 0.97"}, "bader_charges_e": {"H1": 0.59, "O5": -1.23}}, {"state": "HF", "formula": "HF", "bonded_neighbours_Å": {"H1": "F2 0.92"}, "bader_charges_e": {"H1": 0.72, "F2": -0.72}}, {"state": "the surface without its Sn atom and 4 F", "formula": "Sn₂₉F₁₁₆", "other_starts_relaxed_by_dft_lie_higher_by_eV": [0.0, 0.07, 0.16], "bonded_neighbours_Å": {"F82": "Sn4 1.90", "F78": "Sn21 1.90", "F77": "Sn10 1.86", "F79": "Sn20 1.90", "Sn21": "F113 1.88, F78 1.90, F114 1.92, F123 2.08, F112 2.10, F143 2.13", "Sn15": "F92 1.86, F93 1.88, F102 2.00, F124 2.01, F91 2.04", "Sn10": "F77 1.86, F70 1.88, F67 2.00, F68 2.01, F69 2.04", "Sn20": "F105 1.89, F79 1.90, F111 2.02, F75 2.03, F99 2.04, F110 2.04"}, "gap_eV": {"r²SCAN+rVV10": 3.42, "HSE06-D3(BJ)": 4.88}, "dipole_e_Å": 0.05, "positions_Å": "Sn10 7.72 16.62 15.20; Sn15 5.11 9.08 15.18; Sn20 5.14 15.41 11.73; Sn21 2.71 14.12 15.61; F77 7.22 15.30 16.40; F78 4.50 13.52 15.63; F79 5.30 15.49 13.62; F82 8.34 12.18 15.63"}, {"state": "Sn(CH₃COO)₄", "formula": "SnC₈H₁₂O₈", "other_starts_relaxed_by_dft_lie_higher_by_eV": [0.12], "bonded_neighbours_Å": {"Sn1": "8 O at 2.17 to 2.23, C10 2.56, C24 2.56, C3 2.56, C17 2.56"}, "bader_charges_e": {"Sn1": 2.54, "O2": -1.22, "O5": -1.23, "O9": -1.22, "O12": -1.22, "O16": -1.23, "O19": -1.22, "O23": -1.22, "O26": -1.22}, "homo_lumo_gap_eV": {"r²SCAN+rVV10": 5.53, "HSE06-D3(BJ)": 6.67}, "positions_Å": "Sn1 10.34 10.65 9.44; O2 9.23 10.69 11.37; C3 8.17 10.36 10.78; C4 6.88 10.17 11.50; O5 8.22 10.18 9.51; H6 7.02 10.33 12.57; H7 6.15 10.88 11.11; H8 6.50 9.17 11.31; O9 10.87 8.64 10.09; C10 10.74 8.18 8.91; C11 11.01 6.74 8.63; O12 10.40 8.97 7.99; H13 12.00 6.66 8.16; H14 11.01 6.15 9.54; H15 10.28 6.36 7.91; O16 9.91 12.78 9.45; C17 9.67 12.79 8.20; C18 9.26 14.05 7.53; O19 9.77 11.70 7.56; H20 8.27 14.34 7.89; H21 9.95 14.85 7.80; H22 9.23 13.93 6.45; O23 12.36 11.01 8.71; C24 12.78 11.29 9.88; C25 14.20 11.70 10.09; O26 11.96 11.24 10.83; H27 14.84 11.27 9.32; H28 14.25 12.79 10.01; H29 14.53 11.41 11.09"}, {"state": "SnF₄", "formula": "SnF₄", "bonded_neighbours_Å": {"Sn1": "F5 1.88, F4 1.88, F2 1.88, F3 1.88"}, "bader_charges_e": {"Sn1": 2.72, "F5": -0.68}}]}, "run_times": ["r²SCAN+rVV10 relaxation in our DFT code, with the learned potential PET-MAD choosing the steps, 20 runs (145 to 174 atoms): 55 to 305 s each on 16 vCPUs (AMD EPYC, AMD EPYC 9755, Intel Xeon).", "r²SCAN+rVV10 single point in our DFT code, with a search for lower electronic states, 20 runs (145 to 174 atoms): 74 to 257 s each on 16 vCPUs (AMD EPYC, AMD EPYC 9755, Intel Xeon, Intel Xeon Platinum 8488C).", "search for low forms with the learned potential PET-MAD and D3(BJ), 11 runs (145 to 174 atoms): 1,946 to 8,498 s each on 16 vCPUs (AMD EPYC, Intel Xeon).", "search for low forms with the learned potential PET-MAD and D3(BJ) (150 atoms): 3,029 s on 32 vCPUs (AMD EPYC).", "rev-vdW-DF2 single point in our DFT code, with a search for lower electronic states, 5 runs (145 to 174 atoms): 54 to 132 s each on 16 vCPUs (AMD EPYC, Intel Xeon).", "RPBE single point in our DFT code, with a search for lower electronic states, 5 runs (145 to 174 atoms): 41 to 141 s each on 16 vCPUs (AMD EPYC, Intel Xeon 6975P-C).", "HSE06-D3(BJ) single point in our DFT code, with a search for lower electronic states, 2 runs (145 to 150 atoms): 19 to 20 s each on one H200.", "ωB97M-V single point in our DFT code, with a search for lower electronic states, 2 runs (145 to 150 atoms): 34 to 40 s each on one H200.", "HSE06-D3(BJ) single point in our DFT code, with a search for lower electronic states, 2 runs (168 to 174 atoms): 21 to 22 s each on one H100.", "ωB97M-V single point in our DFT code, with a search for lower electronic states, 2 runs (168 to 174 atoms): 51 to 52 s each on one H100.", "search for a molecule's low forms with the learned potential OrbMol-v2, 4 runs (2 to 29 atoms): 13 to 174 s each on 8 vCPUs (AMD EPYC, Intel Xeon).", "r²SCAN+rVV10 relaxation of a molecule in our DFT code, with the learned potential OrbMol-v2 choosing the steps, 5 runs (2 to 29 atoms): 12 to 160 s each on 16 vCPUs (AMD EPYC, Intel Xeon).", "r²SCAN+rVV10 single point of a molecule in our DFT code, with a search for lower electronic states, 3 runs (2 to 8 atoms): 32 to 40 s each on 8 vCPUs (AMD EPYC).", "rev-vdW-DF2 single point of a molecule in our DFT code, with a search for lower electronic states, 3 runs (2 to 8 atoms): 18 to 25 s each on 8 vCPUs (AMD EPYC).", "RPBE single point of a molecule in our DFT code, with a search for lower electronic states, 3 runs (2 to 8 atoms): 9 to 12 s each on 8 vCPUs (AMD EPYC).", "HSE06-D3(BJ) single point of a molecule in our DFT code, with a search for lower electronic states, 2 runs (2 to 8 atoms): 19 to 28 s each on 8 vCPUs (AMD EPYC).", "ωB97M-V single point of a molecule in our DFT code, with a search for lower electronic states, 2 runs (2 to 8 atoms): 66 to 117 s each on 8 vCPUs (AMD EPYC).", "r²SCAN+rVV10 single point of a molecule in our DFT code, with a search for lower electronic states, 2 runs (29 atoms): 45 to 107 s each on 16 vCPUs (AMD EPYC, Intel Xeon).", "rev-vdW-DF2 single point of a molecule in our DFT code, with a search for lower electronic states (29 atoms): 64 s on 16 vCPUs (Intel Xeon).", "RPBE single point of a molecule in our DFT code, with a search for lower electronic states (29 atoms): 25 s on 16 vCPUs (AMD EPYC).", "HSE06-D3(BJ) single point of a molecule in our DFT code, with a search for lower electronic states (29 atoms): 159 s on 16 vCPUs (Intel Xeon).", "a run of our DFT code that needed more memory (29 atoms): 304 s on 16 vCPUs (Intel Xeon).", "ωB97M-V single point of a molecule in our DFT code, with a search for lower electronic states (29 atoms): 38 s on one H100.", "HSE06-D3(BJ) single point of a molecule in our DFT code, with a search for lower electronic states (5 atoms): 10 s on one H200.", "ωB97M-V single point of a molecule in our DFT code, with a search for lower electronic states (5 atoms): 13 s on one H200.", "HSE06-D3(BJ) single point in our DFT code, with a search for lower electronic states (145 atoms): 587 s on 16 vCPUs (Intel Xeon 6975P-C).", "ωB97M-V single point in our DFT code, with a search for lower electronic states (145 atoms): 1,337 s on 16 vCPUs (AMD EPYC).", "r²SCAN+rVV10 single point of the bulk crystal in our DFT code, with a search for lower electronic states (5 atoms): 7 s on 16 vCPUs (AMD EPYC).", "rev-vdW-DF2 single point of the bulk crystal in our DFT code, with a search for lower electronic states (5 atoms): 5 s on 16 vCPUs (AMD EPYC).", "RPBE single point of the bulk crystal in our DFT code, with a search for lower electronic states (5 atoms): 6 s on 16 vCPUs (AMD EPYC).", "HSE06-D3(BJ) single point of the bulk crystal in our DFT code, with a search for lower electronic states (5 atoms): 16 s on one H200.", "ωB97M-V single point of the bulk crystal in our DFT code, with a search for lower electronic states (5 atoms): 18 s on one H100."]}